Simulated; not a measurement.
{"formula": "UFeB4", "space_group": "Pbam", "property": "Bader charges", "method": {"name": "r²SCAN, with Bader's analysis of the density", "program": "our DFT code", "known_error": "In our tests on over 100 crystals, our DFT code's and VASP's mean charges of an element differed by 0.01 e in the median, and by about 0.3 e at most, in perchlorates, where our DFT code's match a calculation with all the electrons."}, "notes": ["A Bader charge is not an oxidation state: in a salt it's usually smaller, and in an alloy it also counts how the atoms share the space.", "Our own script averages the atoms' charges, and gives any maximum of the density on a bond between two like atoms of a non-metal or metalloid to those atoms.", "Electrons between the atoms, as in an electride, count as an atom's unless the density has a maximum there.", "The values leave out spin–orbit coupling.", "The remaining notes are on the crystal's structure and ground state.", "A partly filled 5f shell has several states in r²SCAN, and a calculation can end in one that is up to 0.1 eV per atom above the lowest, with another gap and another ranking of the magnetic orders. In our tests, r²SCAN's volumes for metals with moments on uranium ran from 4% too small to 7% too large.", "DFT can miss strong correlation in the 5f bands of uranium, so the real states at the Fermi level may be quite different.", "r²SCAN can give a metal moments that are too large, or that the real one lacks, and can choose the wrong order."], "caution": "The crystal's structure or ground state is in some doubt; see the notes after the results.", "values": {"mean_charges_e": {"U": 1.7, "Fe": 0.44, "B": -0.53}, "mean_basin_volumes_Å3": {"U": 16.3, "Fe": 9.5, "B": 7.9}}, "structure": {"cell": {"a": 5.886, "b": 11.409, "c": 3.419}, "sites": [["U", "4g", 0.1261, 0.1504, 0], ["Fe", "4g", 0.1319, 0.4115, 0], ["B", "4h", 0.0258, 0.691, 0.5], ["B", "4h", 0.113, 0.5459, 0.5], ["B", "4h", 0.1369, 0.9663, 0.5], ["B", "4h", 0.2176, 0.814, 0.5]], "relaxed_in": "r²SCAN", "starting_structure": "a calculated one from the Materials Project"}, "ground_state": {"method": "r²SCAN", "program": "our DFT code", "energy_above_hull_meV_per_atom": 0, "magnetic_order": "ferromagnetic", "kind_of_order_is_decided_in_this_method": false}, "notes_on_the_results": {"notes": ["The remaining notes are on the crystal's structure and ground state.", "The ground state's moments on uranium are the spins alone, without the orbital moments that spin–orbit coupling brings. The real moments on uranium, and their order, may be quite different, and in many such metals they vanish.", "The magnetic order is undecided, since the lowest states are too close to rank with confidence."]}, "run_times": {"this_property": ["Our DFT code, r²SCAN single point with Bader charges (24 atoms, 360 k-points, spin-polarised): 1.8 min on 16 vCPUs (AMD EPYC)."]}}